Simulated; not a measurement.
{"step": "Al(N(CH3)2)2Cl* → Al(N(CH3)2)Cl* + N(CH3)2*", "face": "NiAl(110)", "about": "Part of a network of reactions for the thermal atomic layer deposition of NiAl on itself. The slab was cut from the crystal at rev-vdW-DF2's lattice (a = 2.881 Å), and is 6.2 Å thick, with its lowest 50% of atoms held and Al and Ni outermost. In rev-vdW-DF2 it had the lowest surface energy of 8 endings of 5 low-index faces that aren't polar, each in its smallest cell, at chemical potentials midway between those of the film's equilibria with its two neighbouring solids. In rev-vdW-DF2's tests of this slab with Cl, CO and an adatom, a finer k-mesh than the energies' moved an energy of adsorption by up to 0.02 eV (1.2%), a wider cell (where the site was the same) by 0.01 eV (1.1%), and more held layers by 0.04 eV (2.9%), where the percentages are of those energies' mean size.", "method": "Plane-wave PAW DFT in our DFT code. rev-vdW-DF2 made the structures and vibrations, from starts that learned potentials proposed, and r²SCAN+rVV10, optB88-vdW and RPBE are single points on those structures. optB88-vdW is close kin to rev-vdW-DF2, so their agreement shows little, and RPBE has no dispersion, so it binds large fragments too weakly. A star marks what is adsorbed. Each fragment is alone in its cell on a clean face, where a film that grows is crowded and rough. Energies are electronic, with no zero-point energy unless they say so. The slab is Al32Ni32, with its lowest 32 atoms held, in a cell of 0.94 nm² by 25 Å, with a dipole correction. Its k-mesh is 2×2 shifted for structures and 3×3 for energies, which are extrapolated from a Gaussian smearing of 0.2 eV. Each energy had a search for lower electronic states. rev-vdW-DF2's also tested for a magnet, and the other methods have spin only where it found one. Wavenumbers are with the slab held still, so by the reduced mass the stretch of a bond to one of its atoms is too low, by up to about half where that atom is much the lighter. Reactants and products are each at their lowest found, and apart, from runs that aren't among those timed here. Free molecules and solids were relaxed in rev-vdW-DF2 too, in cells and meshes of their own, and each method has one cutoff for them and the slab. Atoms count as bonded within 1.22 times the sum of their covalent radii plus 0.1 Å, and hollows of different stacking aren't told apart.", "search": "The learned potential PET-MAD began 18 scans and 40 guesses with the bonds half made, and refined the lowest, which it also tried at 24 other places. Another learned potential climbed from 32 copies of the lowest tops. DFT tried 3 of the lowest paths, and a lower one may exist. Moves between sites and conformers are taken to be faster than the step. One calculator jumped between all these structures, which is the likely cause of any warning on its trajectory's energy.", "known_errors": ["Against 15 barriers of small molecules on Ru, Rh, Ir and NiAl, derived from measurements (three are those of functionals that match molecular beams, one of them RPBE), the mean absolute error was 0.41 eV (46% of the mean size) in rev-vdW-DF2, 0.50 (55%) in r²SCAN+rVV10, 0.35 (39%) in optB88-vdW and 0.16 (18%) in RPBE. On average rev-vdW-DF2 put the 7 from the gas 0.56 eV (77%) too low, the 5 splittings on the surface 0.29 eV (31%) too low and the 3 recombinations 0.28 eV (22%) too high. In rev-vdW-DF2, 29 differences between them of over 0.2 eV (0.87 on average) were 58% off, and 86% had the right sign. So rev-vdW-DF2 missed our pass mark (0.2 eV and 25%, with differences under 50% off and 85% right in sign). RPBE met it. Trends between faces are barely tested. No measured case had a halogen, a precursor or a large ligand, or was on Mo or a silicide.", "In all 26 whole reactions that were checked against tabulated enthalpies (of metal halides, carbonyls and RuO₄), all four methods put the way from the gaseous precursor to the film too far uphill, by a mean 1.6 to 1.9 eV a molecule (47% to 57% of the mean size). Their spread doesn't show this error, and how it's shared among the steps is unknown.", "A random 162 steps were searched again on PET-MAD alone, about three times as hard and from another seed. In rev-vdW-DF2 its top was over 0.1 eV lower (about 14% of a typical barrier) in 24, and that much higher in 11. Only 10 of the lower ones were converged saddles that lead to the products, and those were at most 0.5 eV lower.", "As a test of the program alone, VASP made r²SCAN+rVV10 single points on the same structures for 1099 steps of smaller fragments without spin. Its barriers differed from our DFT code's by a mean 0.004 eV (0.6% of their mean size), and by at most 0.03."], "outcome": "The top is a saddle that was converged on DFT's forces, with a negative curvature along its mode. DFT relaxations from its two sides gave the structures before and after it. Those could stop at 0.05 eV/Å, so either may be a shelf and no true minimum.", "top_above_the_reactants_eV": {"rev-vdW-DF2": 0.79, "r²SCAN+rVV10": 0.87, "optB88-vdW": 0.81, "RPBE": 0.77, "range": "0.10 eV, 12% of their mean size (0.08 eV without RPBE)"}, "top_above_the_free_molecule_eV": {"rev-vdW-DF2": -1.87, "r²SCAN+rVV10": -2.0, "optB88-vdW": -1.97, "RPBE": -0.27, "range": "1.73 eV, 113% of their mean size (0.13 eV without RPBE)", "signs": "agree"}, "reaction_energy_eV": {"rev-vdW-DF2": 0.58, "r²SCAN+rVV10": 0.58, "optB88-vdW": 0.65, "RPBE": 0.51, "range": "0.14 eV, 24% of their mean size (0.07 eV without RPBE)", "signs": "agree"}, "rates": {"about": "By transition-state theory, at kT/h over the highest in free energy of the top and the two sides, with no tunnelling, diffusion or count of equivalent paths. Where two fragments meet, a constant is per site, and is to be multiplied by both coverages. The adsorbate's atoms vibrate harmonically on a rigid slab, with imaginary modes and those under 50 cm⁻¹ raised to that, which understates the entropy of what is loosely bound.", "°C": [200, 300, 400], "forward": {"rev-vdW-DF2_zero_point_change_to_the_top_eV": -0.06, "rev-vdW-DF2_prefactor_over_the_top_at_300_°C_per_s": "3.2e+13", "log10_rate_constant_per_s": {"rev-vdW-DF2": [5.7, 7.1, 8.1], "r²SCAN+rVV10": [4.9, 6.4, 7.5], "optB88-vdW": [5.5, 6.9, 8.0], "RPBE": [5.9, 7.3, 8.3], "range": [1.0, 0.9, 0.8], "range_without_RPBE": [0.8, 0.7, 0.6]}}, "backward": {"rev-vdW-DF2_zero_point_change_to_the_top_eV": -0.01, "rev-vdW-DF2_prefactor_over_the_top_at_300_°C_per_s": "4.3e+12", "log10_rate_constant_per_s": {"rev-vdW-DF2": [10.5, 10.9, 11.1], "r²SCAN+rVV10": [9.7, 10.2, 10.6], "optB88-vdW": [11.0, 11.3, 11.5], "RPBE": [10.0, 10.5, 10.8], "range": [1.3, 1.1, 0.9], "range_without_RPBE": [1.3, 1.1, 0.9]}}, "from_the_gas": {"about": "Of an ideal gas that is trapped at every collision, and then either leaves or takes this step, on 15 sites a nm².", "collisions_per_site_and_s_at_10_Pa": [6600.0, 6000.0, 5500.0], "log10_chance_per_collision": {"rev-vdW-DF2": [0.0, 0.0, 0.0], "r²SCAN+rVV10": [0.0, 0.0, 0.0], "optB88-vdW": [0.0, 0.0, 0.0], "RPBE": [-3.7, -4.0, -4.3], "range": [3.7, 4.0, 4.3], "range_without_RPBE": [0.0, 0.0, 0.0]}}}, "in_rev-vdW-DF2": {"apart": {"Al(N(CH3)2)2Cl*": "Al to 2 Al and 1 Ni; N to 1 Al (×2)", "Al(N(CH3)2)Cl*": "Al to 2 Al and 2 Ni; N to 1 Al", "N(CH3)2*": "N to 2 Al"}, "along_the_path": {"before": {"eV_against_the_top_on_the_structures_mesh": -0.45, "parting_Al1–N15_Å": 2.02, "bonded": "Al to 3 Al and 1 Ni; N to 1 Al (×2)"}, "top": {"eV_against_the_top_on_the_structures_mesh": 0.0, "parting_Al1–N15_Å": 3.2, "bonded": "Al to 2 Al and 2 Ni; N to 1 Al (×2)"}, "after": {"eV_against_the_top_on_the_structures_mesh": -0.01, "parting_Al1–N15_Å": 3.61, "bonded": "Al to 2 Al and 2 Ni; N to 1 Al (×2)"}}, "at_the_top": {"bonds_to_the_slab_Å": {"Al1–Ni(s)": [2.45, 2.46], "Al1–Al(s)": [2.74, 2.84], "N6–Al(s)": [2.06], "N15–Al(s)": [1.89]}, "own_bonds_Å": {"Al1–N6": 1.94, "C2–N6": 1.48, "N6–C7": 1.48, "C11–N15": 1.46, "N15–C16": 1.46, "Al1–Cl20": 2.15}, "bader_charge_e": -0.52, "bader_charges_e": {"Al1": 1.85, "C2": 0.29, "N6": -1.5, "C7": 0.29, "C11": 0.32, "N15": -1.31, "C16": 0.33, "Cl20": -0.81}, "work_function_eV": {"clean": 4.89, "with_it": 4.46}, "d_band_centre_of_the_bonded_atoms_when_clean_eV": -1.53, "largest_move_of_a_slab_atom_Å": 0.39, "wavenumbers_cm-1": "47i 56 58 70 77 101 102 135 166 177 193 216 227 234 257 263 280 285 306 350 448 483 495 531 887 921 1016 1030 1059 1074 1087 1099 1134 1134 1201 1211 1377 1378 1398 1402 1406 1413 1415 1427 1431 1436 1444 1452 2844 2875 2888 2897 2902 2928 2946 2961 2961 2972 2976 2983", "structure_Å": "Al1 0.00 0.00 1.87; C2 -2.68 0.26 2.98; H3 -3.63 0.82 2.94; H4 -2.84 -0.72 2.51; H5 -2.41 0.10 4.04; N6 -1.60 1.00 2.30; C7 -1.37 2.26 3.05; H8 -0.52 2.81 2.62; H9 -2.27 2.90 2.99; H10 -1.14 2.04 4.10; C11 1.12 -3.43 3.06; H12 1.18 -2.73 3.91; H13 1.11 -4.46 3.47; H14 2.04 -3.31 2.46; N15 -0.06 -3.17 2.25; C16 -1.27 -3.32 3.05; H17 -1.38 -4.35 3.44; H18 -2.16 -3.10 2.44; H19 -1.25 -2.64 3.92; Cl20 1.19 -0.05 3.65; Al(s) -1.83 1.28 0.27; Al(s) 1.70 -1.18 -0.09; Ni(s) 0.76 1.15 -0.17; Ni(s) -0.81 -1.07 -0.19; Al(s) -0.06 -3.45 0.38"}}, "notes": ["No barrier was sought between the gas and its adsorbed state."], "run_times": ["a search for a fragment's poses with the learned potential PET-MAD (84 atoms): 179 s on 16 vCPUs (AMD EPYC).", "a search for a step's saddles with the learned potential PET-MAD (84 atoms): 535 s on 16 vCPUs (AMD EPYC).", "rev-vdW-DF2 search for a saddle and its ends in our DFT code, with the learned potential PET-MAD choosing the steps, 2 runs (84 atoms): 218 to 283 s each on 16 vCPUs (AMD EPYC).", "rev-vdW-DF2 relaxation of a slab in our DFT code (64 atoms): 23 s on 16 vCPUs (AMD EPYC).", "rev-vdW-DF2 single point on a slab in our DFT code, with a search for lower electronic states, 3 runs (64 to 84 atoms): 12 to 166 s each on 16 vCPUs (AMD EPYC).", "r²SCAN+rVV10 single point on a slab in our DFT code, with a search for lower electronic states, 2 runs (64 to 84 atoms): 68 to 110 s each on 16 vCPUs (AMD EPYC).", "optB88-vdW single point on a slab in our DFT code, with a search for lower electronic states, 2 runs (64 to 84 atoms): 25 to 33 s each on 16 vCPUs (AMD EPYC).", "RPBE single point on a slab in our DFT code, with a search for lower electronic states, 2 runs (64 to 84 atoms): 17 to 25 s each on 16 vCPUs (AMD EPYC).", "searches for saddles and their ends with a learned potential, and not DFT (84 atoms): 25 s on one shared H100.", "rev-vdW-DF2 force constants of an adsorbate by finite differences in our DFT code, 4 runs (84 atoms): 259 to 288 s each on 16 vCPUs (AMD EPYC)."]}